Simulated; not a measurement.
{"formula": "ZnInON", "space_group": "Pmc2_1", "property": "lattice thermal conductivity", "of": {"temperature_K": 300}, "method": {"name": "the phonons' Boltzmann equation with three-phonon, four-phonon and isotope scattering, and wave-like tunnelling between branches, on forces from r²SCAN", "program": "The DFT code, phono3py 4.13 and FourPhonon 1.3, with our own scripts for the force constants", "known_error": "In our test of r²SCAN near 300 K on 44 crystals that are bonded in three dimensions, it lay typically 13% above single crystals' measured values and 50% above polycrystals', and one in ten was off by a factor of 2."}, "notes": ["The conductivity is a mean over directions, for the perfect lattice as it is at 0 K, whether or not that survives to this temperature.", "The force constants were fitted to the forces in 178 randomly displaced supercells, with Born charges found by perturbation theory with r²SCAN.", "The strongest bonds set the cubic forces' share, which says little of a loosely held atom.", "The carriers' medians are weighted by the heat that each mode carries, and that of the free path needn't be the product of the other two. These medians follow whichever modes still carry the heat, so more scattering can raise them.", "Branches are counted from the lowest at each wavevector.", "The phonons' mesh has 1,215 wavevectors, and a listed mode's share of the heat is that of all its equivalent wavevectors together. The modes nearest Γ also stand for the longer waves that the mesh misses, so their shares, and those of the lowest frequencies, depend on the mesh.", "Tunnelling between branches is in the conductivity, and is left out of the shares of the heat and of the medians.", "The grains' walls are taken to scatter every phonon. The values by axis within one grain include tunnelling.", "The crystal is taken as perfectly ordered, and any mixing of its elements on one kind of site, as in a solid solution, would usually lower the conductivity, and greatly if their masses differ widely.", "Wavevectors q are in the reciprocal axes of the conventional cell.", "The remaining notes are on the crystal's structure and ground state.", "The gap of an oxide of Zn, Cd, In or tetravalent Sn in r²SCAN is often half the real one."], "structure": {"cell": {"a": 3.48, "b": 5.803, "c": 5.474}, "sites": [["Zn", "2a", 0, 0.1532, 0], ["In", "2b", 0.5, 0.3176, 0.4899], ["O", "2b", 0.5, 0.3267, 0.8824], ["N", "2a", 0, 0.1616, 0.3601]], "relaxed_in": "r²SCAN", "starting_structure": "a calculated one from the Open Quantum Materials Database"}, "values": {"conductivity_W_per_m_K": 16, "conductivity_by_axis_W_per_m_K": {"a": 17, "b": 14, "c": 18}, "isotopically_pure_conductivity_W_per_m_K": 17, "conductivity_in_100_nm_grains_W_per_m_K": 8.0, "conductivity_by_axis_within_one_100_nm_grain_W_per_m_K": {"a": 8.9, "b": 6.6, "c": 8.4}, "frequency_below_which_heat_is_carried_in_100_nm_grains_cm-1": {"50%": 82, "90%": 162}, "percent_of_heat_by_the_lowest_three_branches_in_100_nm_grains": 57, "lattice_thermal_diffusivity_mm2_per_s": 6.9, "isochoric_heat_capacity_MJ_per_m3_K": 2.4, "heat_carriers": {"median_free_path_nm": 120, "median_speed_km_per_s": 2.5, "median_lifetime_ps": 35, "percent_of_heat_capacity_that_carries_half_the_heat": 0.81}, "frequency_below_which_heat_is_carried_cm-1": {"50%": 51, "90%": 130}, "percent_of_heat_by_frequency_cm-1": {"0 to 40": 34, "40 to 60": 22, "60 to 80": 14, "80 to 100": 10, "100 to 120": 7, "120 to 140": 5, "140 to 160": 3, "160 to 180": 1, "over 180": 4}, "percent_of_heat_by_branch": {"1": 25, "2": 28, "3": 23, "4": 6, "5": 4, "6": 3, "7 to 24": 10}, "modes_that_carry_the_most_heat": [{"branch": 3, "at": "q = (0, 0, 1/9)", "equivalent_wavevectors": 2, "frequency_cm-1": 41, "speed_km_per_s": 6.0, "lifetime_ps": 160, "percent_of_heat": 4.2}, {"branch": 3, "at": "q = (1/15, 0, 0)", "equivalent_wavevectors": 2, "frequency_cm-1": 37, "speed_km_per_s": 5.7, "lifetime_ps": 140, "percent_of_heat": 3.0}, {"branch": 3, "at": "q = (0, 1/9, 0)", "equivalent_wavevectors": 2, "frequency_cm-1": 34, "speed_km_per_s": 5.2, "lifetime_ps": 130, "percent_of_heat": 2.4}, {"branch": 3, "at": "q = (0, 1/9, 1/9)", "equivalent_wavevectors": 4, "frequency_cm-1": 50, "speed_km_per_s": 5.2, "lifetime_ps": 65, "percent_of_heat": 2.1}, {"branch": 2, "at": "q = (1/15, 1/9, 1/9)", "equivalent_wavevectors": 8, "frequency_cm-1": 30, "speed_km_per_s": 2.9, "lifetime_ps": 120, "percent_of_heat": 2.1}, {"branch": 2, "at": "q = (0, 1/9, 1/9)", "equivalent_wavevectors": 4, "frequency_cm-1": 27, "speed_km_per_s": 3.1, "lifetime_ps": 170, "percent_of_heat": 2.0}, {"branch": 1, "at": "q = (1/15, 1/9, 1/9)", "equivalent_wavevectors": 8, "frequency_cm-1": 29, "speed_km_per_s": 2.6, "lifetime_ps": 140, "percent_of_heat": 2.0}, {"branch": 3, "at": "q = (1/15, 0, 1/9)", "equivalent_wavevectors": 4, "frequency_cm-1": 51, "speed_km_per_s": 5.4, "lifetime_ps": 56, "percent_of_heat": 2.0}], "heat_capacity_weighted_anharmonic_linewidth_percent_of_frequency": 1.8, "cubic_forces_at_classical_thermal_displacements_percent_of_harmonic": 19, "four_phonon_percent_of_heat_carrying_phonons_scattering": 9, "tunnelling_percent_of_conductivity": 1}, "ground_state": {"method": "r²SCAN", "program": "dft", "energy_above_hull_meV_per_atom": 58, "magnetic_order": "none"}, "notes_on_the_results": {"notes": ["The conductivity would be 10% higher without four-phonon scattering, and 1% lower in the relaxation-time approximation.", "Our own correction for the longest sound waves, which phono3py's mesh samples poorly, gives 14% of the conductivity.", "By the fitted force constants, the lowest optical mode at Γ is 72 cm⁻¹, moving the atoms mostly along a, with 91% of its kinetic energy on In; and the lowest mode of the waves that double the cell, at q = (0, 1/2, 0), is 55 cm⁻¹, moving the atoms mostly along a, with 61% of its kinetic energy on In and 29% on Zn. A mode can be low because its atoms are heavy, so these shares needn't show which atom is held most loosely.", "A separate calculation of its harmonic spectrum, by frozen waves, found no imaginary mode at its own wavevectors."]}, "run_times": {"this_property": ["Drawing of randomly displaced supercells: 2 s on 4 vCPUs (AMD EPYC).", "r²SCAN single point, 182 runs: from 8 s (24 atoms, 48 k-points) to 36 s (40 atoms, 80 k-points) on 16 vCPUs, summing to 44 min.", "r²SCAN DFPT permittivity and Born charges with their ground state (8 atoms, 350 k-points, further k-points of its own for the field's response): 31 s on 16 vCPUs (AMD EPYC).", "phono3py and FourPhonon, phonon Boltzmann transport with three-phonon scattering and randomly sampled four-phonon processes, after a fit of force constants to given forces (8 atoms, 1,215 three-phonon q-points): 2.9 min on 16 vCPUs (Intel Xeon).", "Together these used 13 vCPU-hours."]}}